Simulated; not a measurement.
{"formula": "TiTa3N4", "space_group": "Pm-3m", "property": "vacancy", "of": {"defect": "N vacancy", "charge": 0}, "method": {"name": "r²SCAN supercell, relaxed in a fixed cell", "program": "dft", "known_error": "In 25 pure metals the vacancy's energy was 0.3 eV from the measured one on average and up to 1.1 eV off; no alloy or metallic compound was checked, and of magnetic compounds only two oxides, whose O vacancies were 0.3 and 0.9 eV too high."}, "notes": ["An element's sites are numbered in the order in which the structure lists them.", "The values leave out spin–orbit coupling."], "structure": {"cell": {"a": 4.361}, "sites": [["Ti", "1a", 0, 0, 0], ["Ta", "3c", 0, 0.5, 0.5], ["N", "1b", 0.5, 0.5, 0.5], ["N", "3d", 0.5, 0, 0]], "relaxed_in": "r²SCAN", "starting_structure": "an ordered model of a disordered alloy, made by putting other elements into a structure from the Materials Project or the Crystallography Open Database and relaxing it with the learned potential PET-OMat"}, "values": {"formation_energy_with_its_atom_put_in_its_element_eV": null, "element_as": null, "change_of_net_moment_muB": null}, "ground_state": {"method": "r²SCAN", "program": "dft", "energy_above_hull_meV_per_atom": 265, "magnetic_order": "none"}, "notes_on_the_results": {"notes": ["Its energy isn't settled. The crystal itself has a lower form, into which the defect lets it relax. With the atom put back, the supercell of 72 atoms relaxes to 18 meV per atom under the crystal, or 1.31 eV in all. There N has moved furthest, by 0.23 Å, and to within 0.1 Å the space group is R-3. In a supercell of 72 atoms that repeats every 9.8 Å, the calculation gave −0.23 eV for the vacancy on N1, against N₂ molecules. The vacancy is set against the supercell relaxed without it, which lies 1.31 eV under the undistorted crystal. A lone vacancy's energy in this crystal may be very different, so nothing here counts as a value. A learned potential (PET-OMat) finds the crystal itself ready to distort, as DFT does, so DFT started from the undistorted crystal. Other minima weren't looked for, and one may be lower."]}, "run_times": {"this_property": ["The learned potential PET-OMat, relaxations of a supercell with a vacancy (71 atoms, 2 defect positions): 27 s on 16 vCPUs (AMD EPYC).", "r²SCAN relaxation in a fixed cell (71 atoms, 3×3×3 k-mesh, 9 steps): 2.6 min on 4 vCPUs (Intel Xeon Platinum 8259CL).", "r²SCAN relaxation in a fixed cell, 2 runs (3×3×3 k-mesh): 4 s (72 atoms, 7 steps) and 5 s (71 atoms, 9 steps) on one H100 GPU.", "r²SCAN single point, 4 runs: from 4 s (71 atoms, 3×3×3 k-mesh, spin-polarised) to 4 s (72 atoms, 6×6×6 k-mesh) on one H100 GPU, summing to 16 s.", "r²SCAN single point (71 atoms, 3×3×3 k-mesh, spin-polarised): 27 s on 16 vCPUs (AMD EPYC).", "r²SCAN single point, 3 runs: from 26 s (8 atoms, 243 k-points) to 5.2 min (71 atoms, 3×3×3 k-mesh, spin-polarised) on 4 vCPUs, summing to 6.5 min.", "Together these used 51 vCPU-minutes and 25 s of an H100.", "Its runs, timed or not, include those on the perfect crystal, but not any shared ones behind its element's energy."]}}